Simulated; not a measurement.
{"title": "On CoCl₂(10-14) with one added CoCl₂ unit, one Co atom takes 2 CO", "sort": "ligand addition", "process": "A model of a step in thermal atomic layer etching. Materials and reagents are varied systematically, so this pair needn't be a known or workable etch.", "surface": "CoCl₂(10-14) with one added CoCl₂ unit. The reacting atom is the added Co. As prepared it has 4 Cl as neighbours, of which 1 Cl is terminal. But the starting surface here is a rebuilt form that a search found, 0.15 eV below the prepared one in r²SCAN+rVV10, in which the Co atom has moved 2.9 Å and has 4 Cl as neighbours.", "notation": "Each energy is that of its equation's right side less the left, so it's negative where energy is released. What isn't in square brackets is a gas.", "series": [{"series": "On chlorides, heavier halides and chlorinated surfaces, a metal atom takes 2 CO", "what_changes": "the surface", "here": "CoCl₂(10-14) with one added CoCl₂ unit"}, {"series": "On CoCl₂(10-14) with one added CoCl₂ unit, one Co atom takes 2 of a neutral base", "what_changes": "the ligand", "here": "CO"}, {"series": "On CoCl₂(10-14) with one added CoCl₂ unit, one Co atom takes one CO after another", "what_changes": "their number", "here": 2}], "method": {"slab": "The slab was cut from the crystal, at r²SCAN+rVV10's lattice, as a stoichiometric and nonpolar one whose ending the learned potential PET-MAD chose. Both its sides were relaxed in r²SCAN+rVV10 before its lowest atoms were held. One formula unit was then put on top, in the lowest place that the potential found, as a model of a rough surface. Its ions start in high spin, all parallel. The searches for lower electronic states keep that order, and no Hubbard U is used. For this record DFT relaxed all but the 18 held atoms of the slab's 75 (Co₂₅Cl₅₀), in a periodic cell of 12.70 by 12.70 Å at 67° (1.49 nm²) that is 30 Å high.", "dft": "Plane-wave PAW DFT in our DFT code, with a cutoff of 570 eV (around which the plane waves fade out), the Γ point alone, Gaussian smearing of 0.02 eV and a dipole correction. Each gas is one molecule in a box, at the same cutoff. Structures were converged on r²SCAN+rVV10's own forces, to 0.03 eV/Å unless a doubt says otherwise, by our optimiser, in which a learned potential only chooses the next point. Each energy is then a single point with a search for lower electronic states, magnetic ones included. The values in HSE06-D3(BJ), rev-vdW-DF2, RPBE and ωB97M-V are such single points on r²SCAN+rVV10's structures, and not those methods' own minima or saddles. RPBE has no dispersion term, so can put a state that dispersion binds, as it does a large adsorbed molecule, far too high.", "search": "Each changed surface was searched with the potential PET-MAD-S 1.6, learned from r²SCAN without spin, with D3(BJ) added, in 432 to 576 relaxations from random starts, short hot dynamics, ligands placed anew and hops of anions. That potential was shown Mg in place of Co, and Zn for the reacting atom, and in a second search Co itself there, for low spin. The lowest forms were then annealed and ranked again by a second learned potential, for further starts. Only forms in which every ligand is whole and bonded to the reacting atom, and no other metal atom has moved by over 1.6 Å, were counted. Those counts include a deeper search, from new starts and with more moves of anions, for the surface with 2 CO on its Co atom and the surface without its Co atom and 2 Cl. The vacancy was also searched without the limit on moves, which gained 0.1 eV at most. More starts were then made from these states' forms and their relatives' (with other ligands, or more or fewer, on this slab or a like one), and most were first relaxed and ranked with a second learned potential. Such a start led DFT to the given form of [the starting surface]. This record's counts and times leave out that ranking, and the starts that weren't kept. Molecules' shapes and spins were searched with the learned potential OrbMol-v2. DFT relaxed the lowest one or few of each, and its own lowest is given. A lower form may exist.", "crystal": "The bulk crystal is CoCl₂ in the space group R-3m, relaxed in r²SCAN+rVV10, with a 7×7×7 mesh of k-points. It starts as a ferromagnet, and its largest moment in μB ends at 2.7 in HSE06-D3(BJ), 2.5 in RPBE, 2.5 in rev-vdW-DF2, 2.6 in r²SCAN+rVV10 and 2.7 in ωB97M-V."}, "known_errors": ["This sort of step hasn't been checked against measurements on surfaces.", "A search with twice the effort and another seed led DFT to a form of one of the changed surfaces over 0.1 eV lower in 11 of 46 repeated cases (by up to 1.33 eV). Those repeats were made without any deeper search. On halides, slabs with 1.5 to 2.1 times the atoms changed 12 cases' energies by 0.076 eV on average (2.1% of their mean size), and by at most 0.22. VASP, on the same structures and where it found the same total moments, changed 26 cases' energies by 0.035 eV on average (1.3% of their mean size), and by at most 0.18. A finer k-mesh changed 24 cases' energies by 0.007 eV on average (0.2% of their mean size), and by at most 0.08.", "With two or more ligands on the atom, one search alone can miss a far lower form. ", "Molecules and crystals passed our check of the changes between like cases, against measured or tabulated enthalpies, which include the vibrations that these energies lack. r²SCAN+rVV10's mean errors, with their shares of the enthalpies' mean size, were 0.17 eV (5%) for 19 sublimations of halides, 0.10 eV (9%) for 13 gaseous dimers and adducts, 0.31 eV (33%) for 9 gas reactions that each exchange two to four F for Cl (half of it from InF₃ alone) and 0.33 eV (35%) for 4 reactions that form gaseous acetylacetonates. In the first two groups its values mostly lie above the enthalpies. On r²SCAN+rVV10's structures the four shares were 4, 8, 50 and 52% in HSE06-D3(BJ); 11, 10, 39 and 46% in rev-vdW-DF2; 43, 42, 41 and 53% in RPBE; 4, 5, 35 and 24% in ωB97M-V.", "Energies are electronic ones, extrapolated to no smearing, with no zero-point, thermal or entropy terms and no spin–orbit coupling. They hold for this slab and coverage, and the slab's size wasn't varied for this case.", "These are differences between minima. No barrier was calculated, nor any decomposition of the ligands, and each gas is the one written molecule, though some would condense or form larger ones."], "values": [{"quantity": "energy to take up the last ligand", "definition": "[the surface with 1 CO on its Co atom] + CO → [the surface with 2 CO on its Co atom]", "eV": {"r²SCAN+rVV10": -0.95, "HSE06-D3(BJ)": -0.45, "rev-vdW-DF2": -1.24, "RPBE": -0.53}, "agreement": "The 3 methods with dispersion agree on the sign, and span 0.79 eV, or 83% of r²SCAN+rVV10's value. RPBE, without dispersion, has the same sign as r²SCAN+rVV10."}, {"quantity": "energy for the atom to leave with its ligands", "definition": "[the surface with 2 CO on its Co atom] → [the surface without its Co atom and 2 Cl] + CoCl₂(CO)₂", "eV": {"r²SCAN+rVV10": 1.73, "HSE06-D3(BJ)": 1.55, "rev-vdW-DF2": 1.55, "RPBE": 0.18, "ωB97M-V": 1.6}, "agreement": "The 4 methods with dispersion agree on the sign, and span 0.18 eV, or 10% of r²SCAN+rVV10's value. RPBE, without dispersion, has the same sign as r²SCAN+rVV10."}, {"quantity": "energy for the atom to leave as its plain halide", "definition": "[the starting surface] → [the surface without its Co atom and 2 Cl] + CoCl₂", "eV": {"r²SCAN+rVV10": 1.56, "HSE06-D3(BJ)": 1.38, "rev-vdW-DF2": 1.44, "RPBE": 0.37, "ωB97M-V": 1.33}, "agreement": "The 4 methods with dispersion agree on the sign, and span 0.23 eV, or 15% of r²SCAN+rVV10's value. RPBE, without dispersion, has the same sign as r²SCAN+rVV10."}, {"quantity": "energy of the whole removal from this site", "definition": "[the starting surface] + 2 CO → [the surface without its Co atom and 2 Cl] + CoCl₂(CO)₂", "eV": {"r²SCAN+rVV10": -0.4, "HSE06-D3(BJ)": 0.19, "rev-vdW-DF2": -0.89, "RPBE": -1.3, "ωB97M-V": 0.52}, "agreement": "The 4 methods with dispersion disagree on the sign, and span 1.41 eV, at least twice the size of r²SCAN+rVV10's value. RPBE, without dispersion, has the same sign as r²SCAN+rVV10."}, {"quantity": "energy of the whole removal from the bulk crystal", "definition": "[one Co atom's share of the bulk crystal] + 2 CO → CoCl₂(CO)₂", "eV": {"r²SCAN+rVV10": 0.34, "HSE06-D3(BJ)": 1.16, "rev-vdW-DF2": -0.44, "RPBE": -0.9, "ωB97M-V": 1.57}, "agreement": "The 4 methods with dispersion disagree on the sign, and span 2.01 eV, at least twice the size of r²SCAN+rVV10's value. RPBE, without dispersion, has the opposite sign to r²SCAN+rVV10."}], "notes": ["With 2 CO, a form with a ligand on a neighbouring atom may lie lower.", "For CoCl₂(CO)₂, a form whose total moment is 2 μB larger lies only 0.12 eV higher in r²SCAN+rVV10. The other methods didn't calculate it.", "In rev-vdW-DF2 a slab has next to no gap where r²SCAN+rVV10 gives it one, so those values are less sure.", "HSE06-D3(BJ)'s values are less sure, since the program warned of the starting surface, the surface with 1 CO on its Co atom, the surface with 2 CO on its Co atom and the surface without its Co atom and 2 Cl (dispersion reference change)."], "states": {"about": "All of these are r²SCAN+rVV10's, unless a key names another method. An atom's number is its place in the cell, and a bonded neighbour is any atom within about 1.3 times the sum of the covalent radii. Atoms' moments are Hirshfeld's. A slab's gap and edges are those of the whole thin slab at its k-points, surface states and underside included, so they aren't the material's own. Where a molecule has no bound empty level, its LUMO is a state of its box. The dipole is the whole cell's, and is positive where its positive end is on top. Numbers differ from state to state. Positions are those of the reacting atom, its ligands and their bonded neighbours, or of the atoms around a vacancy, with the vacuum along +z.", "each": [{"state": "the starting surface", "formula": "Co₂₅Cl₅₀", "other_starts_relaxed_by_dft_lie_higher_by_eV": [0.15], "bonded_neighbours_Å": {"Co73": "Cl74 2.19, Cl75 2.19, Cl63 2.30, Cl45 2.39"}, "bonds_that_tie_it_to_the_surface_Å": {"Co73": [2.19, 2.19, 2.3, 2.39]}, "bader_charges_e": {"Co73": 1.1}, "moments_muB": {"cell": 75.0, "Co73": 2.51, "sizes on the other Co": "2.62 to 2.64"}, "gap_eV": {"r²SCAN+rVV10": 1.24, "HSE06-D3(BJ)": 3.71}, "band_edges_from_the_vacuum_eV": {"r²SCAN+rVV10": {"highest_filled": -6.59, "lowest_empty": -5.35}, "HSE06-D3(BJ)": {"highest_filled": -7.79, "lowest_empty": -4.08}}, "dipole_e_Å": -0.15, "positions_Å": "Cl45 9.24 -4.32 13.93; Cl63 7.39 -1.58 14.16; Co73 8.33 -3.00 15.70; Cl74 10.11 -1.91 16.36; Cl75 6.64 -4.23 16.36"}, {"state": "the surface with 1 CO on its Co atom", "formula": "Co₂₅COCl₅₀", "other_starts_relaxed_by_dft_lie_higher_by_eV": [0.0, 0.0, 0.0, 0.29, 0.49, 0.56], "bonded_neighbours_Å": {"Co73": "C76 1.88, Cl74 2.20, Cl75 2.20, Cl63 2.25"}, "bonds_that_tie_it_to_the_surface_Å": {"Co73": [2.2, 2.2, 2.25]}, "ligands'_bonds_to_metal_atoms_Å": ["CO: C76–Co73 1.88"], "rise_from_its_starting_place_Å": 0.44, "bader_charges_e": {"Co73": 1.16, "C76": 1.08, "sum over the ligands": -0.06}, "moments_muB": {"cell": 75.0, "Co73": 2.44, "sizes on the other Co": "2.62 to 2.64"}, "gap_eV": {"r²SCAN+rVV10": 1.0, "HSE06-D3(BJ)": 2.82}, "dipole_e_Å": 0.31}, {"state": "the surface with 2 CO on its Co atom", "formula": "Co₂₅C₂O₂Cl₅₀", "other_starts_relaxed_by_dft_lie_higher_by_eV": [0.0, 0.3, 0.3, 0.86, 0.98, 1.07], "bonded_neighbours_Å": {"Co73": "C78 1.78, C76 1.78, Cl74 2.24, Cl75 2.24, Cl63 2.37"}, "bonds_that_tie_it_to_the_surface_Å": {"Co73": [2.24, 2.24, 2.37]}, "ligands'_bonds_to_metal_atoms_Å": ["CO: C76–Co73 1.78", "CO: C78–Co73 1.78"], "rise_from_its_starting_place_Å": 0.47, "bader_charges_e": {"Co73": 1.03, "C76": 1.13, "C78": 1.13, "sum over the ligands": 0.0}, "moments_muB": {"cell": 73.0, "Co73": 0.95, "sizes on the other Co": "2.62 to 2.64"}, "gap_eV": {"r²SCAN+rVV10": 1.31, "HSE06-D3(BJ)": 3.28}, "band_edges_from_the_vacuum_eV": {"r²SCAN+rVV10": {"highest_filled": -6.21, "lowest_empty": -4.9}, "HSE06-D3(BJ)": {"highest_filled": -7.1, "lowest_empty": -3.82}}, "dipole_e_Å": 0.37, "positions_Å": "Cl63 7.29 -1.43 13.80; Co73 7.31 -1.45 16.17; Cl74 9.51 -1.85 16.28; Cl75 6.83 -3.63 16.28; C76 5.56 -1.17 16.36; O77 4.45 -0.99 16.49; C78 7.73 0.27 16.35; O79 7.99 1.36 16.49"}, {"state": "CO", "formula": "CO", "bader_charges_e": {"C1": 1.21}}, {"state": "the surface without its Co atom and 2 Cl", "formula": "Co₂₄Cl₄₈", "other_starts_relaxed_by_dft_lie_higher_by_eV": [1.27], "bonded_neighbours_Å": {"Cl62": "Co15 2.32, Co17 2.32", "Cl45": "Co7 2.42, Co17 2.49, Co15 2.49", "Co17": "Cl62 2.32, Cl63 2.32, Cl47 2.35, Cl49 2.49, Cl45 2.49", "Co15": "Cl62 2.32, Cl72 2.32, Cl44 2.35, Cl60 2.49, Cl45 2.49", "Cl72": "Co10 2.32, Co15 2.32", "Co10": "Cl61 2.32, Cl72 2.32, Cl58 2.35, Cl60 2.49, Cl59 2.49"}, "moments_muB": {"cell": 72.0, "sizes on the other Co": "2.62 to 2.64"}, "gap_eV": {"r²SCAN+rVV10": 1.56, "HSE06-D3(BJ)": 3.9}, "dipole_e_Å": 0.01, "positions_Å": "Co10 17.50 11.90 13.64; Co15 14.56 9.95 13.64; Co17 11.62 8.00 13.64; Cl45 14.06 7.51 13.74; Cl62 12.31 10.15 14.15; Cl72 15.25 12.10 14.15"}, {"state": "CoCl₂(CO)₂", "formula": "CoC₂O₂Cl₂", "other_starts_relaxed_by_dft_lie_higher_by_eV": [0.12], "bonded_neighbours_Å": {"Co1": "C6 1.81, C4 1.81, Cl2 2.15, Cl3 2.15"}, "bader_charges_e": {"Co1": 0.99, "Cl2": -0.49, "Cl3": -0.49, "C4": 1.14, "C6": 1.14}, "moments_muB": {"molecule": 1.0, "Co1": 0.97}, "homo_lumo_gap_eV": {"r²SCAN+rVV10": 2.17, "HSE06-D3(BJ)": 4.39}, "positions_Å": "Co1 9.00 8.51 8.00; Cl2 9.25 6.38 8.16; Cl3 8.75 10.63 7.87; C4 7.22 8.28 7.74; O5 6.11 8.14 7.57; C6 10.78 8.73 8.27; O7 11.89 8.87 8.44"}, {"state": "CoCl₂", "formula": "CoCl₂", "bonded_neighbours_Å": {"Co1": "Cl2 2.06, Cl3 2.06"}, "bader_charges_e": {"Co1": 1.06, "Cl3": -0.53}, "moments_muB": {"molecule": 3.0, "Co1": 2.58, "Cl2": 0.21, "Cl3": 0.21}}]}, "run_times": ["r²SCAN+rVV10 relaxation in our DFT code, with the learned potential PET-MAD choosing the steps, 22 runs (72 to 79 atoms): 349 to 3,826 s each on 16 vCPUs (AMD EPYC, AMD EPYC 9755, Intel Xeon).", "r²SCAN+rVV10 single point in our DFT code, with a search for lower electronic states, 22 runs (72 to 79 atoms): 265 to 1,104 s each on 16 vCPUs (AMD EPYC, AMD EPYC 9755, Intel Xeon).", "search for low forms with the learned potential PET-MAD and D3(BJ), 9 runs (72 to 79 atoms): 485 to 2,149 s each on 16 vCPUs (AMD EPYC, Intel Xeon).", "search for low forms with the learned potential PET-MAD and D3(BJ) (75 atoms): 936 s on 32 vCPUs (AMD EPYC).", "rev-vdW-DF2 single point in our DFT code, with a search for lower electronic states, 5 runs (72 to 79 atoms): 110 to 640 s each on 16 vCPUs (AMD EPYC, AMD EPYC 9755).", "RPBE single point in our DFT code, with a search for lower electronic states, 5 runs (72 to 79 atoms): 76 to 538 s each on 16 vCPUs (AMD EPYC, AMD EPYC 9755, Intel Xeon, Intel Xeon 6975P-C).", "HSE06-D3(BJ) single point in our DFT code, with a search for lower electronic states, 4 runs (72 to 77 atoms): 41 to 46 s each on one H100.", "ωB97M-V single point in our DFT code, with a search for lower electronic states, 2 runs (72 to 75 atoms): 138 to 149 s each on one H100.", "anneals by molecular dynamics, and relaxations with a learned potential, and not DFT, 4 runs (72 to 79 atoms): 70 to 146 s each on one shared H100.", "HSE06-D3(BJ) single point in our DFT code, with a search for lower electronic states (79 atoms): 1,730 s on 16 vCPUs (AMD EPYC).", "ωB97M-V single point in our DFT code, with a search for lower electronic states (79 atoms): 7,119 s on 16 vCPUs (Intel Xeon).", "search for a molecule's low forms with the learned potential OrbMol-v2, 3 runs (3 to 7 atoms): 7 to 21 s each on 8 vCPUs (AMD EPYC, Intel Xeon).", "r²SCAN+rVV10 relaxation of a molecule in our DFT code, with the learned potential OrbMol-v2 choosing the steps, 4 runs (2 to 7 atoms): 11 to 105 s each on 16 vCPUs (AMD EPYC).", "r²SCAN+rVV10 single point of a molecule in our DFT code, with a search for lower electronic states, 2 runs (2 to 3 atoms): 36 to 79 s each on 8 vCPUs (AMD EPYC).", "rev-vdW-DF2 single point of a molecule in our DFT code, with a search for lower electronic states, 2 runs (2 to 3 atoms): 18 to 40 s each on 8 vCPUs (AMD EPYC).", "RPBE single point of a molecule in our DFT code, with a search for lower electronic states, 2 runs (2 to 3 atoms): 11 to 25 s each on 8 vCPUs (AMD EPYC).", "HSE06-D3(BJ) single point of a molecule in our DFT code, with a search for lower electronic states (2 atoms): 18 s on 8 vCPUs (AMD EPYC).", "ωB97M-V single point of a molecule in our DFT code, with a search for lower electronic states (2 atoms): 92 s on 8 vCPUs (AMD EPYC).", "ωB97M-V single point in our DFT code, with a search for lower electronic states (72 atoms): 126 s on one H200.", "r²SCAN+rVV10 single point of a molecule in our DFT code, with a search for lower electronic states, 2 runs (7 atoms): 54 to 56 s each on 16 vCPUs (AMD EPYC).", "rev-vdW-DF2 single point of a molecule in our DFT code, with a search for lower electronic states (7 atoms): 35 s on 16 vCPUs (AMD EPYC).", "RPBE single point of a molecule in our DFT code, with a search for lower electronic states (7 atoms): 21 s on 16 vCPUs (AMD EPYC).", "HSE06-D3(BJ) single point of a molecule in our DFT code, with a search for lower electronic states, 2 runs (3 to 7 atoms): 16 to 17 s each on one H200.", "ωB97M-V single point of a molecule in our DFT code, with a search for lower electronic states (7 atoms): 27 s on one H100.", "ωB97M-V single point of a molecule in our DFT code, with a search for lower electronic states (3 atoms): 27 s on one H200.", "r²SCAN+rVV10 single point of the bulk crystal in our DFT code, with a search for lower electronic states (3 atoms): 8 s on 16 vCPUs (AMD EPYC).", "rev-vdW-DF2 single point of the bulk crystal in our DFT code, with a search for lower electronic states (3 atoms): 6 s on 16 vCPUs (AMD EPYC).", "RPBE single point of the bulk crystal in our DFT code, with a search for lower electronic states (3 atoms): 6 s on 16 vCPUs (AMD EPYC).", "HSE06-D3(BJ) single point of the bulk crystal in our DFT code, with a search for lower electronic states (3 atoms): 100 s on 16 vCPUs (AMD EPYC).", "ωB97M-V single point of the bulk crystal in our DFT code, with a search for lower electronic states (3 atoms): 30 s on one H200."]}